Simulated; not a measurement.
{"formula": "Rh5Cu2GaB2", "space_group": "P4/mbm", "property": "orbital make-up of the electronic states", "method": {"name": "r²SCAN, with Löwdin's projections of the states", "program": "our DFT code", "known_error": "In our tests on 61 crystals, our DFT code and VASP agreed within 0.05 eV on a centre and 1 point on a share nine times in ten, but another choice of orbitals often changes a share by 10 to 60% of itself, and typically moves a centre by 0.1 eV, or by 0.3 for an early metal's d and 0.7 for a metal's p."}, "notes": ["Our DFT code projects the states on free atoms' orbitals, made orthogonal by Löwdin's method, and our own script averages over energy, so counts and shares are approximate.", "A shell's centre is the mean energy of the middle 80% of its filled states, over all its element's atoms, and its marks are the means around their 10% and 90% points. Its count includes its share of the bonds, so a formally empty shell has one too.", "Energies are from the Fermi level, and states are counted down to −12 eV, or −17 for Ga 4s, Ga 4p and B 2p. A shell may have gaps between its marks, so its centre is a mean and needn't be a level. Weight in a distant band can pull a mark far out, and the centre too.", "Densities of states are of both spins, and are converged to about 5%, except beside narrow peaks and in dips. Those at the Fermi level are averaged over about 0.1 eV, so beside a steep edge they take in its tail.", "The rest of the states lies in shells that aren't named, such as most elements' outer s, or in no orbital, as between the atoms. Most metals' empty p shells aren't projected on, so their neighbours' counts and shares take in part of that weight."], "structure": {"cell": {"a": 9.241, "c": 2.84}, "sites": [["Rh", "2c", 0, 0.5, 0.5], ["Rh", "8j", 0.071, 0.2137, 0.5], ["Cu", "4g", 0.1772, 0.6772, 0], ["Ga", "2a", 0, 0, 0], ["B", "4g", 0.3722, 0.8722, 0]], "relaxed_in": "r²SCAN", "starting_structure": "a calculated one from the Alexandria database"}, "values": {"filled_shells": {"Rh 4d": {"electrons_per_atom": 8.3, "centre_eV": -2.74, "lower_mark_eV": -5.6, "upper_mark_eV": -0.5}, "Cu 3d": {"electrons_per_atom": 9.7, "centre_eV": -2.01, "lower_mark_eV": -3.4, "upper_mark_eV": -0.7}, "Ga 4s": {"electrons_per_atom": 1.1, "centre_eV": -7.37, "lower_mark_eV": -9.5, "upper_mark_eV": -3.1}, "Ga 4p": {"electrons_per_atom": 2.2, "centre_eV": -3.93, "lower_mark_eV": -7.4, "upper_mark_eV": -1.3}, "B 2p": {"electrons_per_atom": 2.3, "centre_eV": -4.73, "lower_mark_eV": -6.6, "upper_mark_eV": -1.9}}, "states_at_the_fermi_level_per_eV_per_atom": 0.5, "mean_states_per_eV_per_atom_in_ranges_from_the_fermi_level": {"−1.5 to 0 eV": 1.23, "−0.3 to 0 eV": 0.77, "0 to 0.3 eV": 0.39, "0 to 1.5 eV": 0.27}, "shares_at_the_fermi_level_percent": {"Rh 4d": 67, "Cu 3d": 16, "B 2p": 6, "Ga 4p": 4, "Ga 4s": 1, "the rest": 8}, "states_at_the_fermi_level_per_eV_per_atom_of_its_element": {"Rh 4d": 0.66, "Cu 3d": 0.39, "Ga 4s": 0.033, "Ga 4p": 0.19, "B 2p": 0.14}}, "ground_state": {"method": "r²SCAN", "program": "our DFT code", "energy_above_hull_meV_per_atom": 48, "magnetic_order": "none"}, "notes_on_the_results": {"notes": ["Within 1.5 eV of the Fermi level the density of states, per eV and atom and averaged over about 0.1 eV, is highest (1.58) at −0.45 eV. Within 1.5 eV of the Fermi level it is lowest (0.19) at +0.80 eV."]}, "run_times": {"this_property": ["Our DFT code, r²SCAN single point with density of states (20 atoms, 192 k-points, 1,127-point k-mesh for the density of states): 42 s on 16 vCPUs (Intel Xeon)."]}}